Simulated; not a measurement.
{"formula": "Ba2CaWO6", "space_group": "Fm-3m", "property": "Seebeck coefficient against doping and temperature", "of": {"carriers": "holes"}, "method": {"name": "Boltzmann equation at a constant relaxation time, on r²SCAN's bands with spin–orbit coupling", "program": "The DFT code and BoltzTraP2 26.3.1", "known_error": "In our only tests with gaps over 1 eV in r²SCAN, on three oxides and TiCoSb, whose gaps reach 2.2 eV, it fell short of all 14 measured coefficients, typically by a third."}, "notes": ["BoltzTraP2 interpolated the bands from 59 k-points that symmetry leaves distinct, and misses further points near the edges by about 1 meV.", "Each mass is that of one parabolic band with as many holes and the same conductivity or Seebeck coefficient.", "While one sign of carrier conducts, the coefficient depends on how the relaxation time changes with energy, and not on its length. The second set of values has scattering in proportion to the density of states, which in doped crystals missed measurements by more, nearly always falling short, and sometimes had the wrong sign.", "Doping only moves the Fermi level in the static crystal's bands, which is crude at 10²¹ per cm³. Phonon drag and polarons are left out, and whether the crystal can be so doped or so heated isn't calculated.", "The remaining notes are on the crystal's structure and ground state.", "In a wide-gap oxide of Ti, V, Nb, Ta, Mo or W, the gap in r²SCAN is typically 0 to 15% below the measured edge of absorption, by our tests."], "caution": "Some of these results are doubtful; see the notes after them.", "values": {"net_doping_per_cm3": [1e+18, 1e+19, 1e+20, 1e+21], "seebeck_coefficient_microvolt_per_K": {"300 K": [762, 564, 367, 178], "600 K": [828, 630, 432, 234], "900 K": [859, 660, 462, 263]}, "seebeck_coefficient_with_scattering_by_density_of_states_microvolt_per_K": {"300 K": [705, 507, 314, 150], "600 K": [802, 603, 406, 214], "900 K": [838, 639, 441, 244]}, "conductivity_over_relaxation_time_1e18_per_ohm_m_s": {"300 K": [0.011, 0.11, 1.1, 11], "600 K": [0.01, 0.1, 1.0, 10], "900 K": [0.0091, 0.091, 0.91, 8.9]}, "fermi_level_below_the_valence_band_top_eV": {"300 K": [-0.16, -0.1, -0.04, 0.03], "600 K": [-0.38, -0.26, -0.14, -0.01], "900 K": [-0.61, -0.43, -0.25, -0.07]}, "conductivity_mass_in_electron_masses": {"300 K": [2.6, 2.6, 2.6, 2.6], "600 K": [2.8, 2.8, 2.8, 2.8], "900 K": [3.1, 3.1, 3.1, 3.2]}, "seebeck_mass_in_electron_masses": {"300 K": [8.0, 8.0, 8.0, 7.9], "600 K": [6.7, 6.7, 6.7, 6.4], "900 K": [5.6, 5.6, 5.6, 5.4]}, "highest_power_factor_over_relaxation_time_1e10_W_per_m_K2_s": {"300 K": 34, "600 K": 55, "900 K": 62}, "doping_at_that_power_factor_per_cm3": {"300 K": 1e+21, "600 K": 1e+21, "900 K": 1e+21}, "seebeck_coefficient_at_that_power_factor_microvolt_per_K": {"300 K": 178, "600 K": 234, "900 K": 263}, "gap_of_these_bands_eV": 3.25}, "structure": {"cell": {"a": 8.405}, "sites": [["Ba", "8c", 0.25, 0.25, 0.25], ["Ca", "4a", 0, 0, 0], ["W", "4b", 0.5, 0.5, 0.5], ["O", "24e", 0.2711, 0, 0]], "relaxed_in": "r²SCAN", "starting_structure": "a calculated one from the Materials Project"}, "ground_state": {"method": "r²SCAN", "program": "dft", "energy_above_hull_meV_per_atom": 0, "magnetic_order": "none"}, "notes_on_the_results": {"notes": ["The bands have a gap of 3.25 eV, against a gap of 3.27 eV without spin–orbit coupling.", "Within 0.3 eV of their top, the valence bands have maxima at Γ (one valley, shared by 2 bands), at Γ (one valley, 0.02 eV lower) and at Γ (one valley, shared by 2 bands, 0.29 eV lower).", "The highest power factor is sought among the dopings of 10¹⁷ to 10²¹ per cm³ that give the coefficient the carriers' own sign, and leave the Fermi level within 0.5 eV of the gap. At 300, 600 and 900 K it is still rising at one of those limits."]}, "run_times": {"this_property": ["r²SCAN+SOC single point with band energies, 2 runs (10 atoms, 4×4×4 k-mesh): 6 s (bands at 20 k-points) and 15 s (bands at 67 k-points) on 16 vCPUs (Intel Xeon).", "BoltzTraP2, band interpolation and Boltzmann transport (10 atoms, 12 bands, 59 irreducible k-points): 6 s on 4 vCPUs (AMD EPYC).", "BoltzTraP2, band interpolation and search for valleys (10 atoms, 12 bands, 59 irreducible k-points): 3 s on 4 vCPUs (AMD EPYC).", "Together these used 6.2 vCPU-minutes."]}}